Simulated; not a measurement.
{"property": "core-level binding energies and their shifts (XPS)", "surface": "α-cristobalite SiO₂(101) with 4.9 single silanols per nm²", "species": "What this step leaves on the surface.", "step": "Addition across a double bond, on α-cristobalite SiO₂(101) with 4.9 single silanols per nm²: first MoOCl₄ binds at O–H and loses Cl as HCl; and in this step H₂O adds across the grafted group's double bond to O", "equation": "O–MoOCl₃* + H₂O → O–MoCl₃(OH)₂*", "notation": "A star marks what is bound to the surface. The atoms before a grafted atom count the surface's hydrogens that its ligands have taken, and it may be bonded to more.", "molecules": ["MoOCl₄, tetrachlorooxomolybdenum", "H₂O, water"], "structure_from": "r²SCAN+rVV10 in our DFT code relaxed it, after a search with a learned potential. In that functional the step's energy is +0.04 eV, where a negative one is downhill. That doesn't show that the step occurs, and the product may have lower forms.", "series": ["Core levels after a step on α-cristobalite SiO₂(101) with 4.9 single silanols per nm²: first MOCl₄ binds at O–H and loses Cl as HCl; and in this step H₂O adds across the grafted group's double bond to O, changing the central atom M", "Core levels after a step on α-cristobalite SiO₂(101) with 4.9 single silanols per nm²: first a precursor of Mo binds at O–H and loses Cl as HCl; and in this step H₂O adds across the grafted group's double bond to O, changing the rest of the precursor"], "slab": "The slab was cut from the bulk crystal, with two sheets of tetrahedra. Its lowest layers are held at the bulk's places, and their cut bonds are capped with H. Its top was annealed with the learned potential PET-MAD-S 1.6, and r²SCAN+rVV10 then chose among several forms. Here its cell has 66 O, 32 Si, 17 H, Mo and 3 Cl in all, on 1.63 nm², which makes 0.61 of the added species per nm².", "definition": "A binding energy is the energy that takes one electron out of that atom's core shell, with the other electrons relaxed and the nuclei held, as in the main line of an X-ray photoelectron spectrum (XPS). It counts from the clean face's vacuum level, with the substrate's own lines held where they are on the clean face, as spectra are aligned in practice. A measured spectrum counts from the sample's Fermi level, and so lies several eV lower, so it's the distances between the lines here, the substrate's included, that compare with one. A shift is this line less the other, so that a positive one is a higher binding energy. Its initial-state part is the change in the depth of the shell's Kohn–Sham level without a hole, and its final-state part is the rest, which is negative where the hole is better screened. Satellites, multiplets and vibrations are left out.", "method": "Plane-wave PAW DFT in VASP 6.6.1, in r²SCAN, HSE06 and PBEsol, all on that one structure, with a cutoff of 450 eV, real-space projectors, Gaussian smearing of 0.05 eV, the Γ point, and the Coulomb kernel cut off across the vacuum. The PAW files are O, Si_GW, H, Mo_sv and Cl_GW. Each energy is the difference of two self-consistent total energies, with and without the hole (ΔSCF). The hole is spherical and has no spin, and the rest of the core is frozen. The runs have no spin. The electron leaves the slab. Our own classical correction turns the thin slab, with a hole in every cell, into a thick solid with one hole. It treats the hole as a charge in a layered dielectric (after Komsa and Pasquarello, Phys. Rev. Lett. 110, 095505, 2013), whose permittivity is the slab's own answer to a field in r²SCAN. With a hole the bands' fillings are held, with few or no empty bands, so VASP's warnings of too few bands and of their order are expected. The energy is minimised until a step gains under 3 meV, or for at most 16 steps (twice, if those still gain over 30), in PBEsol from the ground state's orbitals, and then in each other functional from the last one's. That aims at the state which grows out of the ground state, though where the hole pulls an empty level down, electrons can drift into it. Charges are Bader's, from critic2, and count the hole's own. They're only a rough guide to a shift, since a hole makes its atom's basin swell, and the border between two atoms of one element moves easily. So a species' gain of Bader electrons overstates what the hole draws from the slab, most of all where its atom is bonded to the surface. A bond here is a distance within about 0.4 Å of the sum of two covalent radii.", "scale": "", "known_errors": "Our lab check was on OH, water and small molecules on oxides, half of them on TiO₂. r²SCAN missed 14 measured shifts between two lines of one element in one sample by 0.30 eV on average, or 11% of their mean size (HSE06 by 0.31 eV and PBEsol by 0.29 eV), and by 1.1 at most, and had the right sign in 14 of the 14 of 0.2 eV or more. It missed 4 distances between lines of unlike elements by 0.34 eV on average, or 0.16% (HSE06 by 0.26 eV and PBEsol by 0.53 eV), and by 0.5 at most. That met our own marks. It had no case like this one, with such a species on this sort of substrate, so these values' errors may be larger. A transition metal's own line in a compound is less sure: r²SCAN missed 6 measured shifts of Ti, Cr, Fe and Co between gases by 0.45 eV on average, or 18% (HSE06 by 0.30 eV). The scale of Mo is set in a metallic crystal, and carries over to other materials less well. On such scales r²SCAN's binding energies of gases were off from measurements by -0.1 to +0.1 eV for Sn, -1.2 to -0.3 eV for Ti, -1.1 to -0.3 eV for Cr, +0.3 to +0.4 eV for Fe and +0.2 to +0.9 eV for Co (at most 0.3%), and no other element was tested. A distance between such a line and another element's has that error too, and shifts between like compounds should be surer. On the molecules by which we chose the PAW files, r²SCAN's shifts differed on average from those of all-electron PySCF, whose whole core relaxes, by 0.17 eV for Mo (3%; 4 molecules; 0.04 eV in the final-state part alone), 0.09 eV for Cl (3%; 7 molecules; 0.03 eV in the final-state part alone), 0.03 eV for O (2%; 8 molecules; 0.05 eV in the final-state part alone) and 0.18 eV for Si (7%; 6 molecules; 0.11 eV in the final-state part alone). In tests on a few insulators and semiconductors, a line moved by 0.03 eV on average and 0.16 at most with the holes twice as far apart, at the same coverage (21 holes, in PBEsol); by 0.03 eV on average and 0.10 at most with a thicker slab (9 holes, in PBEsol); by 0.01 eV on average and 0.08 at most with a finer k-mesh (15 holes, in PBEsol); by 0.03 eV on average and 0.13 at most with a cutoff of 600 eV and exact projectors (9 holes, in r²SCAN). Between our thin slabs of one compound, the distance of the substrate's own lines from each other varies by up to about 0.4 eV (0.7 in SrTiO₃). No shift of a surface species from a free molecule was checked against measurements, and such a one also has the error of the face's vacuum level. The lines are for this coverage, and include the field of the species in the other cells. In three PBEsol tests outside metals, a quarter of the coverage moved a line by 0.14 to 0.37 eV, or 14 to 27% of the species' change to the vacuum level. A line also depends on its structure: bonds 0.02 Å shorter moved one molecule's Hf 4f by 0.22 eV.", "substrate": {"about": "Its own lines are of a hole on one atom near the clean slab's middle, which is only 4 Å under its outermost atoms, moved by their initial-state shifts to the mean of that element's atoms there.", "binding_energy_eV": {"Si 2p3/2": {"r²SCAN": 108.64, "HSE06": 108.69, "PBEsol": 108.4}, "O 1s": {"r²SCAN": 537.97, "HSE06": 537.95, "PBEsol": 537.94}}, "electronic_permittivity_in_the_slab's_middle_in_r²SCAN": 2.2, "change_of_the_vacuum_level_from_the_clean_face's_in_r²SCAN_eV": -0.19}, "lines": [{"line": "Mo 3d5/2", "atom": "Mo1", "which_is": "Mo in Cl3H2MoO2, bonded to 2 O and 3 Cl, and to O of the surface", "atoms_like_it_with_itself": 1, "bond_lengths_ang": {"O": [1.84, 1.85], "Cl": [2.31, 2.37, 2.42], "surface O": [1.84]}, "height_over_the_clean_face's_outermost_heavy_atom_ang": 1.8, "doubt": "Its energy was slow to settle, probably as electrons drifted into a level that the hole pulls down. So every functional's value may include some or all of that transfer, and a measured line may be split, or lie higher. The functionals differ by over 1 eV, which is far more than usual.", "binding_energy_eV": {"r²SCAN": 239.58, "HSE06": 240.51, "PBEsol": 238.99}, "shifts": [{"from": "free MoOCl4's Mo bonded to O and 4 Cl", "eV": {"r²SCAN": -0.5, "HSE06": -0.28, "PBEsol": -0.55}, "initial-state_part_in_r²SCAN_eV": 0.59, "final-state_part_in_r²SCAN_eV": -1.09}], "in_r²SCAN": {"bader_charge_without_and_with_the_hole_e": [2.62, 2.23], "species'_gain_of_bader_electrons_with_the_hole": 0.43, "correction_for_the_hole's_images_already_included_eV": 2.16}}, {"line": "Cl 2p3/2", "atom": "Cl2", "which_is": "Cl in Cl3H2MoO2, bonded to Mo", "atoms_like_it_with_itself": 3, "bond_lengths_ang": {"Mo": [2.31]}, "height_over_the_clean_face's_outermost_heavy_atom_ang": 2.4, "binding_energy_eV": {"r²SCAN": 204.74, "HSE06": 204.85, "PBEsol": 204.73}, "shifts": [{"from": "free MoOCl4's Cl bonded to Mo", "eV": {"r²SCAN": -1.05, "HSE06": -0.99, "PBEsol": -1.08}, "initial-state_part_in_r²SCAN_eV": -0.34, "final-state_part_in_r²SCAN_eV": -0.71}], "in_r²SCAN": {"bader_charge_without_and_with_the_hole_e": [-0.42, 0.11], "species'_gain_of_bader_electrons_with_the_hole": 0.17, "range_of_the_like_atoms'_initial-state_shifts_from_this_one_eV": [-0.15, 0.0], "correction_for_the_hole's_images_already_included_eV": 2.25}}, {"line": "O 1s", "atom": "O3", "which_is": "O in Cl3H2MoO2, bonded to H and Mo", "atoms_like_it_with_itself": 2, "bond_lengths_ang": {"H": [1.0], "Mo": [1.84]}, "hydrogen_bonds": ["donated to O, 1.66 Å from the H"], "height_over_the_clean_face's_outermost_heavy_atom_ang": 1.3, "binding_energy_eV": {"r²SCAN": 537.88, "HSE06": 537.95, "PBEsol": 537.84}, "shifts": [{"from": "the substrate's own line", "eV": {"r²SCAN": -0.09, "HSE06": -0.01, "PBEsol": -0.1}, "initial-state_part_in_r²SCAN_eV": 1.31, "final-state_part_in_r²SCAN_eV": -1.4}, {"from": "free H2O's O bonded to 2 H", "eV": {"r²SCAN": -2.02, "HSE06": -1.95, "PBEsol": -2.06}, "initial-state_part_in_r²SCAN_eV": 1.89, "final-state_part_in_r²SCAN_eV": -3.91}], "in_r²SCAN": {"bader_charge_without_and_with_the_hole_e": [-1.07, -0.73], "species'_gain_of_bader_electrons_with_the_hole": 0.19, "range_of_the_like_atoms'_initial-state_shifts_from_this_one_eV": [0.0, 0.13], "correction_for_the_hole's_images_already_included_eV": 2.19}}, {"line": "O 1s", "atom": "O4", "which_is": "surface O bonded to Si, and to Mo of the species", "atoms_like_it_with_itself": 1, "bond_lengths_ang": {"Si": [1.64], "species Mo": [1.84]}, "height_over_the_clean_face's_outermost_heavy_atom_ang": 0.1, "binding_energy_eV": {"r²SCAN": 537.69, "HSE06": 537.74, "PBEsol": 537.71}, "shifts": [{"from": "the substrate's own line", "eV": {"r²SCAN": -0.28, "HSE06": -0.21, "PBEsol": -0.23}, "initial-state_part_in_r²SCAN_eV": 1.03, "final-state_part_in_r²SCAN_eV": -1.31}], "in_r²SCAN": {"bader_charge_without_and_with_the_hole_e": [-1.24, -0.8], "correction_for_the_hole's_images_already_included_eV": 2.16}}], "agreement_of_the_functionals": {"shifts_whose_sign_they_agree_on": 4, "shifts_whose_sign_they_disagree_on": 0, "other_shifts_within_0.1_eV_of_zero_in_one_or_more": 1, "their_mean_span": "0.12 eV, or 16% of the shifts' mean size"}, "clean_face's_top_atoms'_binding_energies_in_r²SCAN_eV": ["O bonded to H and Si, 0.3 Å deep: 538.52", "O bonded to 2 Si, 1.3 Å deep: 538.13", "O bonded to 2 Si, 1.9 Å deep: 538.04", "O bonded to 2 Si, 2.9 Å deep: 537.98"], "structure": {"about": "In Å, with z along the outward normal. The atoms with lines are numbered, and the rest of the species and the slab's nearest atoms follow.", "cell_ang": [[12.857, 0.0, 0.0], [-2.052, 12.692, 0.0], [0.0, 0.0, 23.0]], "atoms": ["Mo1 0.00 0.00 0.00", "Cl2 1.86 1.25 0.56", "O3 -1.07 -1.39 -0.54", "O4 0.29 0.46 -1.76", "O -0.58 -0.06 1.76", "Cl 1.60 -1.80 0.24", "Cl -1.50 1.83 -0.04", "H -1.01 0.62 2.28", "H -0.79 -2.10 -1.20", "Si 0.40 1.18 -3.23", "O 0.10 -3.17 -2.09", "H 0.91 -3.11 -1.55", "H -3.01 -0.44 -1.43", "H 3.61 -2.39 -1.03", "H -3.24 2.93 -1.41", "O 1.65 2.18 -3.14", "O 0.59 -0.01 -4.30", "O -0.97 1.96 -3.56", "O -2.62 -1.93 -3.69", "Si 0.18 -3.75 -3.62", "O -3.40 0.08 -2.14", "O 3.89 -2.88 -1.81", "O -3.78 3.65 -1.75", "O 2.78 -1.19 -3.55", "O -1.31 -4.14 -4.06", "Si 1.60 -1.22 -4.65"]}, "run_times": ["the ground state of a slab in VASP, in PBEsol and then r²SCAN and then HSE06, with its answer to a field (119 atoms): 1,550 s on 16 vCPUs (Intel Xeon).", "a core hole of a slab in VASP, in PBEsol and then r²SCAN and then HSE06, 4 runs (119 atoms): 878 to 1,261 s each on 16 vCPUs (AMD EPYC)."]}